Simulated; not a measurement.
{"formula": "PbInBrF2", "space_group": "P2_1/m", "property": "relaxed structure and formation energy", "method": {"name": "r²SCAN+rVV10", "program": "dft"}, "notes": ["A learned potential took the relaxation's first steps, and DFT finished it. No distortion of lower symmetry was looked for, except any that an order of spins or orbitals brings, so the crystal may be unstable against one.", "The values with spin–orbit coupling rest on a further run, with no atom moved. All the others leave it out. In our tests on four compounds of Pb, formation energies lay 0.12 eV per atom below measured enthalpies on average without the coupling, and 0.03 below with it.", "The hull is built from a list of measured and predicted phases of these elements, in the same method. Most of those were relaxed by a learned potential and then loosely by DFT, which in a few left the potential's cell as it was.", "Without spin–orbit coupling, which lowers free atoms of Tl, Pb, Bi and Po, the cohesive energy is too high.", "A label such as F1 counts that element's sites, in the structure's order.", "The formation energy is relative to fcc Pb, fcc In, solid Br₂ and F₂ molecules.", "Our list of phases has no other structure of this formula, so none was compared.", "Without spin–orbit coupling, the gap in r²SCAN+rVV10 of a halide of Tl or Pb is typically about 10% too narrow.", "With spin–orbit coupling a gap in r²SCAN+rVV10 is usually too narrow, so it needn't be nearer the real one than the gap without."], "structure": {"cell": {"a": 7.187, "b": 4.093, "c": 8.608, "beta": 106.62}, "sites": [["Pb", "2e", 0.1922, 0.25, 0.4212], ["In", "2e", 0.2094, 0.25, 0.9358], ["Br", "2e", 0.582, 0.25, 0.3247], ["F", "2e", 0.0114, 0.25, 0.1283], ["F", "2e", 1.0078, 0.25, 0.6254]], "relaxed_in": "r²SCAN+rVV10", "before_relaxation": {"source": "a calculated one from the Alexandria database", "space_group": "P2_1/m", "cell": {"a": 7.411, "b": 4.263, "c": 8.782, "beta": 108.2}, "sites": [["Pb", "2e", 0.1956, 0.25, 0.4312], ["In", "2e", 0.199, 0.25, 0.9333], ["Br", "2e", 0.5627, 0.25, 0.3201], ["F", "2e", 0.0215, 0.25, 0.137], ["F", "2e", 0.9948, 0.25, 0.6181]]}}, "values": {"formation_energy_eV_per_atom": -1.795, "energy_above_hull_meV_per_atom": 96, "cohesive_energy_eV_per_atom": 3.6, "band_gap_eV": 2.67, "gap_is_direct": false, "least_direct_gap_eV": 2.79, "density_g_per_cm3": 6.02, "volume_Å3_per_atom": 24.27, "magnetic_order": "none", "formation_energy_with_spin_orbit_eV_per_atom": -1.723, "band_gap_with_spin_orbit_eV": 2.43, "least_direct_gap_with_spin_orbit_eV": 2.55, "dimensions_of_bonding": 3, "is_polar": false, "nearest_neighbours_Å": {"In–F": 2.47, "Pb–F": 2.47, "Pb–Br": 3.09}, "neighbours": {"Pb": "4 F (2 at 2.47, 1 at 2.48 and 1 at 2.49 Å) and 3 Br (2 at 3.09 and 1 at 3.14 Å)", "In": "4 F (1 at 2.47, 2 at 2.55 and 1 at 2.65 Å) [InF₄, all to one side, with angles of 70, 73, 107 and 115°]", "Br": "3 Pb (2 at 3.09 and 1 at 3.14 Å)", "F1": "3 In (1 at 2.47 and 2 at 2.55 Å) and 1 Pb at 2.48 Å", "F2": "3 Pb (2 at 2.47 and 1 at 2.49 Å) and 1 In at 2.65 Å"}, "shortest_distances_of_other_pairs_Å": {"Pb–Pb": 3.98}, "lowest_mixture_of_other_formulas": [{"formula": "PbBrF", "space_group": "P4/nmm", "share_of_atoms": 0.514, "formation_energy_eV_per_atom": -1.882, "structure_is_from": "the Materials Project"}, {"formula": "PbIn2F8", "space_group": "C2/m", "share_of_atoms": 0.314, "formation_energy_eV_per_atom": -2.802, "structure_is_by_analogy": true}, {"formula": "In", "share_of_atoms": 0.114}, {"formula": "InBr", "space_group": "Cmcm", "share_of_atoms": 0.057, "formation_energy_eV_per_atom": -0.741, "structure_is_from": "the Materials Project"}], "energy_above_that_mixture_meV_per_atom": 96}, "notes_on_the_results": {"notes": ["Through its 3 Br and 4 F, Pb shares edges with 6 Pb and 2 In, and corners with 2 In. Through its 4 F, In shares edges with 2 Pb and 2 In, and corners with 2 Pb and 2 In (In–F–In 107°).", "No moments survive from a start with parallel spins.", "The band gap is indirect, from a point near k = (0.01, 0.31, −0.5) to a point near k = (0.5, 0.45, 0). The least direct gap lies at a point near k = (0.5, 0.45, 0). Here k is in the reciprocal axes of the conventional cell."], "on_the_method": {"known_error": "On compounds with a large volume per atom in our tests, it missed measured formation enthalpies by 0.06 eV per atom and volumes by 1.7% on average. Its competing phases and elements may have used any of our builds. Put on one zero, their energies agreed within 0.13 meV per atom in nine of ten, but about one magnetic run in fifty ended in another state."}}, "run_times": {"relaxation_and_ground_state": ["The learned potential PET-MAD, first guess at the structure, which DFT may not use (10 atoms): 10 s on 4 vCPUs (Intel Xeon).", "r²SCAN+rVV10 single point, 2 runs (10 atoms): 11 s (30 k-points) and 14 s (36 k-points, spin-polarised) on 4 vCPUs (Intel Xeon).", "r²SCAN+rVV10 relaxation, 2 runs (10 atoms): 9 s (168 k-points, 2 steps) and 15 s (36 k-points, 9 steps) on 16 vCPUs (Intel Xeon).", "r²SCAN+rVV10 single point with band energies, 3 runs (10 atoms, 36 k-points): from 4 s (bands at 68 k-points) to 11 s (bands at 98 k-points) on 16 vCPUs, summing to 22 s.", "r²SCAN+rVV10+SOC single point with band energies, 2 runs (10 atoms, 30 k-points): 7 s (bands at 16 k-points) and 19 s (with a search for the band edges over many further k-points) on 16 vCPUs (Intel Xeon).", "Together these used 22 vCPU-minutes."]}}